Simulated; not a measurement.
{"formula": "La3OsO7", "space_group": "Cmcm", "property": "refractive index and optical absorption", "method": {"name": "r²SCAN by independent particles, moved to HSE06's gap, without excitons, local fields, phonons or spin–orbit coupling", "program": "dft", "known_error": "We have no test on magnets, and in our tests on 54 other crystals with direct gaps over 1.2 eV, it missed the refractive index measured below the gap by 3% on average."}, "notes": ["In a magnet one shift for all transitions is crude, and those within an ion's own shell, which colour many such crystals, are missing. If p, d or f levels of Os form a band edge, spin–orbit coupling mixes them, which can brighten a weak or forbidden transition, though not one that parity forbids, and can shrink the spread between polarisations. r²SCAN misplaces the f levels of La, so the transitions from or to them are unreliable.", "Spin–orbit coupling, which is left out, may change the gap and this spectrum.", "The onsets share the error of HSE06's gap. In our one test on a magnet of a 4d or 5d metal HSE06's gap was about 2 eV wider than the measured one, and in 44 magnetic insulators of 3d metals it missed by 0.7 eV on average.", "The remaining notes are on the crystal's structure and ground state.", "With spin–orbit coupling a gap in r²SCAN is usually too narrow, so it needn't be nearer the real one than the gap without.", "The magnetic orders were compared without spin–orbit coupling, which is strong on Os, and can change which is lowest.", "r²SCAN can choose the wrong magnetic order, or give one to a crystal that really has none."], "caution": "Some of these results are doubtful; see the notes after them.", "values": {"refractive_index_at_long_wavelengths": 2.23, "electronic_permittivity": 4.97, "refractive_index_at_589_nm": 2.37, "refractive_index_at_589_nm_by_polarisation": {"along a": 2.3, "along b": 2.27, "along c": 2.53}, "birefringence_at_long_wavelengths": 0.126, "birefringence_at_589_nm": 0.263, "abbe_number": null, "onset_of_direct_absorption_at_1_per_μm_eV": 2.57, "onset_above_band_gap_eV": 0.14, "onset_of_direct_absorption_at_10_per_μm_eV": 2.8, "direct_absorption_at_589_nm_per_μm": 0, "efficiency_of_an_ideal_solar_cell_0.5_μm_thick_by_direct_absorption_percent": 9.5}, "structure": {"cell": {"a": 11.211, "b": 7.509, "c": 7.636}, "sites": [["La", "4a", 0, 0, 0], ["La", "8g", 0.2235, 0.3105, 0.25], ["Os", "4b", 0, 0.5, 0], ["O", "4c", 0, 0.4299, 0.25], ["O", "8g", 0.1303, 0.0306, 0.25], ["O", "16h", 0.1235, 0.3168, 0.538]], "relaxed_in": "r²SCAN", "starting_structure": "a calculated one from the Materials Project"}, "ground_state": {"method": "r²SCAN", "program": "dft", "energy_above_hull_meV_per_atom": 0, "magnetic_order": "antiferromagnetic"}, "notes_on_the_results": {"notes": ["Every transition is moved up by 1.18 eV, which makes the least direct gap 2.46 eV, as in HSE06. The band gap in HSE06 is 2.42 eV, and without phonons nothing is absorbed between the two.", "The transition across r²SCAN's least direct gap is forbidden or nearly so: its Kane energy 2|p|²/m is under 0.01 eV. The first transition at that point whose mean Kane energy is 1 eV or more lies 2.81 eV higher.", "Some polarisation reaches 1 per μm at 2.53 eV, and at 2.64 eV all of them do, a spread of 0.11 eV. By axis, it is first reached at 2.54 eV along a, 2.62 eV along b and 2.56 eV along c.", "Up to 9 eV, the mean ε₂, smoothed, has peaks of 3.7 at 2.9 eV and 4.3 at 4.8 eV.", "The mean index rises by 0.2479 from 656 to 486 nm, for an Abbe number of 5.5, which doesn't count, since the crystal absorbs at or near those wavelengths.", "Sunlight (AM1.5G) offers 7.2 mA/cm² above the band gap of 2.42 eV, of which a film 500 nm thick on a mirror, with no reflection at its front, absorbs 4.9. With only the radiative loss of a perfect absorber with that gap, a film's efficiency would be 9.5%.", "The order of its spins splits polarisations that the given structure makes alike, so the spread of the onsets is unsure, and the birefringence may owe something to that order.", "The remaining notes are on the crystal's structure and ground state.", "The ground state's band edges weren't searched for again with spin–orbit coupling, so its gap with that may be too wide.", "Without a U, the gap in r²SCAN of a compound with moments on an open d shell can be several times too narrow."]}, "run_times": {"this_property": ["HSE06 single point with band energies (44 atoms, 12 k-points, bands at 9 k-points, spin-polarised): 1.9 min on 32 vCPUs (AMD EPYC).", "r²SCAN single point with independent-particle optics, 2 runs (44 atoms, 75 k-points, spin-polarised): 92 s (1 k-point for the optics, 221 empty bands) and 69 min (299 empty bands) on 16 vCPUs (AMD EPYC).", "Together these used 20 vCPU-hours."]}}